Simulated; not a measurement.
{"property": "segregation of a dopant, solute or vacancy to a planar fault", "host": "Al", "host_structure": "fcc", "fault": "coherent twin boundary on (1 1 1)", "guest": "Li on a site of Al", "series": ["Guests on sites of Al at the coherent twin boundary on (1 1 1) in fcc Al"], "definition": "A segregation energy is that of the cell with the guest at a site, less that with it at the reference, 9.2 Å from the fault's middle. A negative one means that the fault binds the guest.", "method": "r²SCAN in VASP 6.6.1, with plane waves and PAW, in a fixed periodic cell of 192 sites, in which the faults lie 18 Å apart and the guest 9.8 Å from its images. The learned potential PET-MAD, which knows no charge, relaxed 15 starts, with the guest or its neighbours pushed off each site. r²SCAN relaxed every atom, from each ideal site, with no shake to break a start's symmetry. It took the PAW files Al and Li_sv, and our own optimiser moved the atoms. Any Bader charges are critic2's, on VASP's grid, and any moments are within the PAW spheres. The plane waves had a cutoff of 520 eV, with Gaussian smearing of 0.2 eV, and energies are taken to zero width. It was relaxed on 4×4×1 k-points, and its energy is on 10×10×2. Each final structure was run with and without spin, on the coarser mesh, and the lower state kept. PBEsol and RPBE repeated the main sites as single points on r²SCAN's structures, at 520 and 520 eV. The structures were scaled by 1.007 for PBEsol and 1.018 for RPBE, which brings the pure host to that functional's own volume. There is no spin–orbit coupling, and no vibration or temperature. Neighbours are listed out to 3.44 Å, or to 1.22 times the nearest one's distance if that is more. The clean fault's and the perfect crystal's values are from smaller cells, with their own meshes and cutoffs.", "known_errors": "No segregation energy has been checked directly. The changes that they imply in an intrinsic fault's energy missed their check against four measured alloys of Cu and Ag, with 5 to 10% of solute: all fell, as measured, but the median error was 75% (8 mJ/m²), and the three of Cu fell too far. Wider or longer cells, or denser k-meshes, moved the energies of ten substitutional solutes in nonmagnetic elemental metals by 0.005 eV (5%) on average, and at most by 0.02. Larger cells weren't tried in compounds. A search with three times the starts and no symmetry changed one of 13 cases drawn at random, none of them an interstitial, by over 0.01 eV. That was Ni in TiN, by 0.06, which can leave its site in several directions. A metal's expansion is an estimate, corrected by the finer mesh's stress and a guessed stiffness, and can differ by 0.05 Å from its relaxed structure's. Any checks and tests that are quoted were made in another program, our DFT code, on like cells. On six nonmagnetic solutes in metals, the two programs' segregation energies differed on average by 0.005 eV (6%) in r²SCAN, and 0.006 (9%) in PBEsol and RPBE.", "segregation_energy_on_the_site_nearest_the_fault's_middle_eV": {"r2SCAN": 0.03, "PBEsol": 0.04, "RPBE": 0.041}, "agreement": "The methods agree on the sign. They span 0.011, or 30% of their mean size.", "lowest_site_near_the_fault": {"height_ang": -2.32, "segregation_energy_eV": {"r2SCAN": -0.029, "PBEsol": -0.022, "RPBE": -0.024}}, "sites": [{"height_ang": 0.0, "segregation_energy_eV": {"r2SCAN": 0.03, "PBEsol": 0.04, "RPBE": 0.041}, "r2SCAN": {"without_the_guest": {"stacking": "hexagonal", "neighbours_ang": "6 Al at 2.821, 6 Al at 2.838"}, "neighbours_ang": "6 Al at 2.814, 6 Al at 2.823", "move_off_the_site_ang": 0.0, "bader_charge_e": 0.8, "segregation_on_the_coarser_mesh_eV": -0.006}}, {"height_ang": -2.32, "segregation_energy_eV": {"r2SCAN": -0.029, "PBEsol": -0.022, "RPBE": -0.024}, "r2SCAN": {"without_the_guest": {"stacking": "cubic", "neighbours_ang": "9 Al at 2.820, 3 Al at 2.838"}, "neighbours_ang": "9 Al at 2.811, 3 Al at 2.822", "move_off_the_site_ang": 0.03, "bader_charge_e": 0.8, "segregation_on_the_coarser_mesh_eV": -0.082}}, {"height_ang": -4.62, "segregation_energy_eV": {"r2SCAN": 0.013}, "r2SCAN": {"without_the_guest": {"stacking": "cubic", "neighbours_ang": "9 Al at 2.820, 3 Al at 2.824"}, "neighbours_ang": "3 Al at 2.798, 6 Al at 2.808, 3 Al at 2.813", "move_off_the_site_ang": 0.01, "bader_charge_e": 0.8, "segregation_on_the_coarser_mesh_eV": -0.027}}, {"height_ang": -6.93, "segregation_energy_eV": {"r2SCAN": 0.006}, "r2SCAN": {"without_the_guest": {"stacking": "cubic", "neighbours_ang": "12 Al at 2.822"}, "neighbours_ang": "9 Al at 2.807, 3 Al at 2.810", "move_off_the_site_ang": 0.01, "bader_charge_e": 0.8, "segregation_on_the_coarser_mesh_eV": -0.033}}, {"height_ang": -9.24, "role": "the reference", "stands_at_eV": 0.0, "r2SCAN": {"without_the_guest": {"stacking": "cubic", "neighbours_ang": "12 Al at 2.821"}, "neighbours_ang": "12 Al at 2.808", "move_off_the_site_ang": 0.0, "bader_charge_e": 0.8}}], "change_in_the_fault's_energy_for_each_percent_of_those_sites_mJ_per_m2": {"about": "It's an estimate for dilute guests spread at random, with no segregation. One part sums the energies on the 5 atomic planes of Al nearest the fault, and is uncertain by about 0.7, from the reference alone. The other is from the clean fault's energies in our DFT code under biaxial strains of ±2%, as each per cent changes the lattice by +0.001%, taken as alike along all axes.", "r2SCAN": -0.1, "its_parts": {"from_the_sites": -0.1, "from_the_lattice": 0.0}}, "relaxation_volume_at_the_reference_from_the_cell's_pressure_r2SCAN_ang3": 0.0, "clean_fault_r2SCAN": {"energy_mJ_per_m2": 64.7, "expansion_along_the_normal_ang": 0.02, "volume_for_each_site_ang3": 15.91}, "perfect_crystal_r2SCAN": {"space_group": "Fm-3m (225)", "unstrained_cell_to_which_the_indices_refer": {"a_ang": 3.989, "b_ang": 3.989, "c_ang": 3.989, "alpha": 90.0, "beta": 90.0, "gamma": 90.0}, "bulk_modulus_at_fixed_shape_and_sites_GPa": 93}, "structures_r2SCAN": {"about": "The atoms are those nearest the guest, in Å from it, with z along the fault's normal.", "cell_ang": [[8.462, -4.885, 0.0], [0.0, 9.771, 0.0], [0.0, 0.0, 36.941]], "at_a_height_of_0.0_ang": ["Li 0.000 0.000 0.000", "Al 1.413 2.434 0.000", "Al 2.814 0.006 0.000", "Al -1.402 -2.440 0.000", "Al 1.402 -2.440 0.000", "Al -2.814 0.006 0.000", "Al -1.413 2.434 0.000", "Al -1.401 0.809 -2.313", "Al -1.401 0.809 2.313", "Al 0.000 -1.618 -2.313", "Al 0.000 -1.618 2.313", "Al 1.401 0.809 -2.313", "Al 1.401 0.809 2.313", "Al -2.817 -1.626 -2.316", "Al -2.817 -1.626 2.316", "Al 2.817 -1.626 -2.316", "Al 2.817 -1.626 2.316", "Al 0.000 3.253 -2.316", "Al 0.000 3.253 2.316", "Al -4.225 -2.439 0.000", "Al 0.000 4.878 0.000", "Al 4.225 -2.439 0.000", "Al 4.230 0.814 -2.320", "Al 4.230 0.814 2.320", "Al -2.820 3.256 -2.320", "Al -2.820 3.256 2.320", "Al -1.410 -4.070 -2.320", "Al -1.410 -4.070 2.320", "Al 1.410 -4.070 -2.320", "Al 1.410 -4.070 2.320"], "at_the_reference": ["Li 0.000 0.000 0.000", "Al 1.402 0.810 -2.292", "Al -1.402 -0.810 2.292", "Al 1.402 -0.810 2.292", "Al 0.000 -1.619 -2.292", "Al 0.000 1.619 2.292", "Al -1.402 0.810 -2.292", "Al 1.405 2.433 0.000", "Al 2.809 0.000 0.000", "Al -1.405 -2.433 0.000", "Al 1.405 -2.433 0.000", "Al -2.809 0.000 0.000", "Al -1.405 2.433 0.000", "Al 2.822 1.629 2.305", "Al -2.822 -1.629 -2.305", "Al 0.000 -3.258 2.305", "Al 2.822 -1.629 -2.305", "Al -2.822 1.629 2.305", "Al 0.000 3.258 -2.305", "Al 0.000 -4.885 0.000", "Al -4.231 2.443 0.000", "Al -4.230 -0.813 2.305", "Al 2.819 3.257 -2.305", "Al -2.819 -3.257 2.305", "Al 4.230 0.813 -2.305", "Al -1.411 -4.070 -2.305", "Al 2.819 -3.257 2.305", "Al 1.411 -4.070 -2.305", "Al 4.230 -0.813 2.305", "Al -4.230 0.813 -2.305"]}, "run_times": ["r²SCAN relaxation of the perfect crystal, in VASP (1 atoms): 258 s on 16 vCPUs (AMD EPYC).", "r²SCAN relaxation of a fault, with single points of it and of the perfect crystal, in VASP (16 atoms): 1,008 s on 32 vCPUs (AMD EPYC).", "a search of a guest's sites and forms on the learned potential PET-MAD (192 atoms): 85 s on 16 vCPUs (AMD EPYC).", "r²SCAN runs of the wide cell without a guest, in VASP, 2 runs (192 atoms): 6,340 to 9,174 s each on 32 vCPUs (AMD EPYC).", "r²SCAN relaxation and single point of a guest at one site, in VASP, 5 runs (192 atoms): 11,404 to 23,803 s each on 32 vCPUs (AMD EPYC).", "PBEsol search for the perfect crystal's volume, in VASP (1 atoms): 50 s on 16 vCPUs (AMD EPYC).", "PBEsol single points on r²SCAN's structures, in VASP, 3 runs (192 atoms): 4,309 to 7,653 s each on 32 vCPUs (AMD EPYC).", "RPBE search for the perfect crystal's volume, in VASP (1 atoms): 55 s on 16 vCPUs (AMD EPYC).", "RPBE single points on r²SCAN's structures, in VASP, 3 runs (192 atoms): 5,463 to 14,309 s each on 32 vCPUs (AMD EPYC)."]}